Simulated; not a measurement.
{"formula": "Fe3Pt", "space_group": "Cmcm", "property": "optical response and colour of a metal", "method": {"name": "r²SCAN", "program": "dft", "known_error": "In our tests on 21 metals, its reflectance near 633 nm missed the measured one by 4 percentage points in the median, but by 19 to 28 in copper, TiN and AuAl₂, and in an earlier test by 38 in VN."}, "notes": ["The spectrum is that of independent particles, without local fields or spin–orbit coupling. The free electrons' damping isn't calculated, but taken as 0.1 eV. The transitions between bands are smeared by 0.1 eV, and their lifetimes, which would smooth peaks and dips, are left out.", "A reflectance is a flat surface's at normal incidence, and the colour is that of its mirror reflection in daylight. They and ε are means over polarisations. The film is free-standing and has that mean ε, and the sunlight is AM1.5G. The sphere is far smaller than the wavelength, and a value for a range is a mean over photon energy. The dip is the lowest clear local minimum from 390 to 750 nm, and its place is only rough.", "These are the figures of the magnetic order that is given, and can change much with that order. The plasma energy and colour can be far off if the moments are false.", "The lowest plasmon is taken as the first energy at which ε₁ rises through zero with an ε₂ under 2, or under 5 if that zero is sharp.", "The remaining notes are on the crystal's structure and ground state.", "r²SCAN puts the magnetic metals Cr, Fe and Co too low in energy beside many of their compounds, so one that has been made can seem unstable, most of all where that element is among its competing phases.", "r²SCAN can give a metal moments that are too large, or that the real one lacks, and can choose the wrong order."], "caution": "The crystal's structure or ground state is in some doubt; see the notes after the results.", "values": {"unscreened_plasma_energy_of_free_electrons_eV": 5.76, "least_unscreened_plasma_energy_over_polarisations_eV": 5.69, "polarisation_of_plasmon_and_onset": "none, as they are those of the mean ε", "lowest_plasmon_eV": null, "interband_onset_eV": null, "reflectance_percent": {"450 nm": 51, "550 nm": 56, "633 nm": 59, "650 nm": 60}, "permittivity_at_633_nm": {"ε1": -5.8, "ε2": 18}, "dip_in_reflectance": {"wavelength_nm": 420, "reflectance_percent": 50}, "interband_ε2": {"0.5 eV": 73, "0.75 eV": 51, "1 eV": 37, "1.25 eV": 29, "1.5 eV": 22, "2 eV": 18, "3 eV": 15, "5 eV": 6.4}, "plasmonic_quality_−ε1/ε2_at_633_nm": 0.32, "colour_CIELAB": {"L*": 80, "a*": -1, "b*": 5, "C*": 5}, "sunlight_absorbed_by_an_opaque_piece_percent": 34, "daylight_through_a_10_nm_film_percent": 25, "width_of_hyperbolic_range_eV": 0.0, "absorption_of_a_small_sphere_in_water_um2_per_um3": {"400 to 700 nm": 16, "700 to 1350 nm": 4.6}, "mean_interband_ε2_from_800_to_2500_nm": 40}, "structure": {"cell": {"a": 8.234, "b": 6.097, "c": 4.149}, "sites": [["Fe", "4c", 0, 0.1158, 0.25], ["Fe", "8g", 0.2436, 0.3813, 0.25], ["Pt", "4c", 0, 0.651, 0.25]], "relaxed_in": "r²SCAN", "starting_structure": "a calculated one from the Alexandria database"}, "ground_state": {"method": "r²SCAN", "program": "dft", "energy_above_hull_meV_per_atom": 41, "magnetic_order": "ferromagnetic"}, "notes_on_the_results": {"notes": ["The free electrons' plasma energy is 5.76 eV (5.7 along a, 5.8 along b and 5.8 along c). The mean ε₁ first rises through zero at 7.76 eV, but with an ε₂ of 3.0 that is too damped to count as a plasmon. With such a loss a zero counts only if its width is under a fifth of its energy, and this one's width is 2.70 eV. The mean ε has no plasmon up to 24 eV.", "The mean ε₂ of the transitions between bands is already over 1 at 0.3 eV, the lowest energy that is looked at, so no onset is given.", "At 633 nm, depending on the polarisation, it reflects 57% along a, 58% along b and 63% along c, a contrast of 6 points.", "The absorption of a small sphere of it in water has no strong, clear peak between 0.5 and 5 eV, but rises to 78 μm² per μm³ by 5 eV. The sphere's plasmon needs ε₁ near −3.5 and a small ε₂.", "From 2.87 eV to 2.99 eV, ε₁ is negative for one polarisation and positive for another, and that is the widest of several such stretches. But to count as hyperbolic it has to be larger in size than ε₂ in both, and no such range is 0.05 eV wide. Within that stretch it comes nearest at 2.92 eV, where ε is 0.29 + 15i along a, −1.6 + 16i along b and −1.0 + 13i along c.", "The remaining notes are on the crystal's structure and ground state.", "The crystal lies 41 meV per atom above another structure of this formula, one from Alexandria in space group Pm-3n."]}, "run_times": {"this_property": ["r²SCAN single point with independent-particle optics (8 atoms, 768 k-points, 192-point k-mesh for the optics, 152 bands, k·p interpolation between the k-points, spin-polarised): 54 s on 16 vCPUs (AMD EPYC)."]}}